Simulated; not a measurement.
{"formula": "NaErO2", "space_group": "R-3m", "property": "Bader charges", "method": {"name": "r²SCAN, with Bader's analysis of the density", "program": "our DFT code", "known_error": "In our tests on ten compounds of lanthanides with 4f in the core, our DFT code's charge on the lanthanide was 0.03 to 0.08 e higher than VASP's, and no other element's differed by more."}, "notes": ["A Bader charge is not an oxidation state: in a salt it's usually smaller, and in an alloy it also counts how the atoms share the space.", "Our own script averages the atoms' charges, and gives any maximum of the density on a bond between two like atoms of a non-metal or metalloid to those atoms.", "The remaining notes are on the crystal's structure and ground state.", "A real form can lie above another if it is made at high pressure or temperature. DFT can also misrank two forms, as r²SCAN puts rutile above anatase, and hcp Co above bcc.", "Er is calculated as trivalent, with its 4f electrons held in the core, so their moment and levels are left out. Its PAW file is pslibrary's, regenerated with an added f projector that was set by agreement with VASP.", "The gap in r²SCAN is usually too narrow, but the 4f levels that are left out, above all Pr's and Tb's, can really lie inside a wide gap, and make the real one narrower still."], "caution": "The crystal's structure or ground state is in some doubt; see the notes after the results.", "structure": {"cell": {"a": 3.356, "c": 16.444}, "sites": [["Na", "3a", 0, 0, 0], ["Er", "3b", 0, 0, 0.5], ["O", "6c", 0, 0, 0.2371]], "relaxed_in": "r²SCAN", "starting_structure": "a measured one from the Crystallography Open Database"}, "values": {"mean_charges_e": {"Na": 0.86, "Er": 2.11, "O": -1.48}, "mean_basin_volumes_Å3": {"Na": 8.4, "Er": 12.7, "O": 16.2}}, "ground_state": {"method": "r²SCAN", "program": "our DFT code", "energy_above_hull_meV_per_atom": 6, "magnetic_order_without_4f_moments": "none"}, "notes_on_the_results": {"notes": ["The remaining notes are on the crystal's structure and ground state.", "The crystal lies 6 meV per atom above another structure of this formula, a measured one (COD 1533712) in space group C2/c."]}, "run_times": {"this_property": ["Our DFT code, r²SCAN single point with Bader charges (4 atoms, 864 k-points): 5 s on 4 vCPUs (AMD EPYC)."]}}